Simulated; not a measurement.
{"defect": "interstitial H", "place": "2.8 Å into the amorphous SiO₂ from interface 3, the second interface of SiO₂ with HfO₂", "stack": "HfO₂/SiO₂ on Si(001)", "series": ["interstitial H in a stack of HfO₂/SiO₂ on Si(001), by its depth at interface 3, the second interface of SiO₂ with HfO₂"], "model": "The clean cell has 289 atoms and is 10.9 × 10.9 Å in the plane. It repeats 16 Å of Si, 6 Å of amorphous SiO₂, 10 Å of amorphous HfO₂ and 6 Å of amorphous SiO₂, with no vacuum. The cell is a periodic stack of 16 Å of Si(001), at its own r²SCAN lattice in the plane, and 10 Å of amorphous HfO₂, of about 9.5 g/cm³, with 6 Å of amorphous SiO₂ between them on each side. The channel's two faces have 24 Si–O and 4 Si–H bonds, and 2 Si–Si between their own atoms. The film has just enough oxygen to close every shell. The learned potentials NEP89 and PET-MAD melted the film and cooled it over about 160 ps, with restraints that kept the faces' chosen bonds, the layers and a small dipole, and kept it from crystallising. It was chosen from several such quenches for a clean gap and a weak field in the channel, in r²SCAN. r²SCAN made and undid 24 defects in it, to let it settle, and relaxed its atoms and its period. A real interface has many local structures, and this is only one model.", "method": "Plane-wave PAW DFT in our DFT code, with waves that fade out about a cutoff of 510 eV and end at 561, the one k-point (¼, ¼, ¼) and 0.01 eV of Gaussian smearing. The meta-GGA r²SCAN and the screened hybrid HSE06 each relaxed all the atoms, at a fixed lattice. The learned potential PET-MAD, which knows no charge, relaxed 78 starts near this site and proposed 24 forms. Rough neutral single points, and then the relaxed states' orbitals, suggested which charges could be stable with the Fermi level between about -1.6 and 2.7 eV on HSE06's scale below. No charge past ±4 was tried, nor past ±2 in a cell that differs from the clean one only by an O atom or an added H. r²SCAN relaxed the likeliest forms, and some that were built by rule, with the charge +1, 0 or −1. In each charge that it held, it also relaxed any new form among the lowest two that another learned potential found from those forms and 32 or more distortions. That search had two rounds, whose starts and forms are counted together, repeats included. The second had more and other distortions, and handed up to twice as many forms to r²SCAN. HSE06 relaxed the lowest of them and further starts, with the charge +1 or −1. Each charge's lowest state was then solved again, in every functional, with a free spin and a search for lower electronic states. A charge counts only if it stays at the defect. Its periodic images are removed by this study's own solution of Komsa and Pasquarello's model, with a Gaussian charge and a fitted dipole between layers of calculated permittivity, lined up at the far atoms. As a check, HSE06 relaxed each state again in a cell of twice the area, without that search. A layer's band edges are calculated apart, in the same functional on a k-mesh, and lined up by the potential at its inner atoms. They are the bulk material's, and lack a thin layer's confinement, though a monolayer's are those of the lone sheet. A crystal's have r²SCAN's shift from spin–orbit coupling, which nothing else has, and a glass's lie in the tails of its bands. No energy has vibrations or temperature.", "known_errors": "Against 10 measured levels of dangling bonds at Si and SiC under SiO₂, HSE06 was 0.58 eV off on average (28% of the gap). That failed our check, as it did no better between like cases than predicting no change. On Si its +1/0 levels were on average 0.31 eV too low (28%), and its 0/−1 levels 0.13 eV too high (12%). On SiC those of a C adatom over a second-layer C, which may not be the measured centre, were 2.01 eV too high (62%). Against 46 measured levels of main-group defects in bulk crystals, placed in the middle of such stacks' channels, HSE06 gave a value for 43, and was 0.13 eV off on average (7% of the gap). That missed our marks, but beat predicting no change between like cases. Against 24 measured levels of transition metals placed likewise, HSE06 was 0.18 eV off on average (13% of the gap). That passed our check. Against 9 measured levels in insulators, which are less surely assigned, HSE06 gave a value for 7, and was 0.54 eV off on average (8% of the insulator's calculated gap), mostly too low. That missed our marks, but beat predicting no change between like cases. Against 36 measured valence offsets at insulators, HSE06 was 0.73 eV off on average (36% of their size), mostly too low. That missed our marks, but beat predicting no change between like cases. HSE06's isotropic hyperfine couplings were a median of 22% from 9 measured ones. That missed our marks, but beat predicting no change between like cases. This stack's HSE06 barrier for holes from Si into amorphous SiO₂, as a mean over its interfaces, is 0.61 eV (14%) under the median of 4 laboratories' measurements. This stack's HSE06 barrier for holes from amorphous HfO₂ into amorphous SiO₂, as a mean over its interfaces, is 0.54 eV (53%) under the median of 2 laboratories' measurements. This stack's HSE06 barrier for electrons from the valence edge of Si into amorphous SiO₂, as a mean over its interfaces, is 0.63 eV (15%) under the median of 2 laboratories' measurements. A 4×4 k-mesh moved r²SCAN's formation energies of seven defects by up to 0.03 eV (about 1%) in a stack on Si that is 12 Å wide, and a Si vacancy's by 0.18 eV (about 5%) in one of 11 Å. The search for forms had one round unless the method says two, and it can miss a lower one, above all in a glass. After one round, a harder search put some charge over 0.1 eV lower in r²SCAN in 18 of 70 random defects, by 0.55 eV on average (19% of those formation energies) and up to 1.3. After two, a third round did so in 8 of 50 others, by 0.47 eV on average (23% of those formation energies) and up to 1.0. A state with fewer than two unpaired electrons had our DFT code's light search for lower electronic states, and its standard one lowered none of 180 such states. In 139 defects, VASP's r²SCAN levels on the same structures differed by 0.02 eV on average (0.8% of the first layer's HSE06 gap).", "notes": ["The defect may have further levels in its own layer's wider gap, since a charge whose orbital lies in the bands of Si can't be kept on it here.", "In charge −1 it lies 1.5 Å into the amorphous SiO₂ from interface 4, the lower (001) face of Si under SiO₂."], "conventions": "Edges, levels and orbitals count from each functional's own valence edge of Si, where that layer comes nearest to the defect. A formation energy has the Fermi level there, and exchanges atoms with H₂ molecules. Atoms keep their numbers in the clean stack. The near atoms' places count from the defect's centre, with z across the layers. Each is at its periodic image nearest that, so a bond may cross the cell's edge. An IAO charge is an atom's charge in our DFT code's intrinsic atomic orbitals. A distortion includes any shift of whole layers against each other, which so small a cell can exaggerate.", "band_edges_eV": {"HSE06": {"Si": {"valence": 0.0, "conduction": 1.13}, "amorphous HfO₂": {"valence": -3.22, "conduction": 2.34}, "amorphous SiO₂": {"valence": -3.82, "conduction": 3.66}}, "HISS": {"Si": {"valence": 0.0, "conduction": 1.41}, "amorphous HfO₂": {"valence": -3.63, "conduction": 2.73}, "amorphous SiO₂": {"valence": -4.34, "conduction": 4.21}}, "TASK": {"Si": {"valence": 0.0, "conduction": 1.0}, "amorphous HfO₂": {"valence": -2.97, "conduction": 2.35}, "amorphous SiO₂": {"valence": -3.6, "conduction": 4.9}}, "r²SCAN": {"Si": {"valence": 0.0, "conduction": 0.76}, "amorphous HfO₂": {"valence": -2.72, "conduction": 1.73}, "amorphous SiO₂": {"valence": -3.23, "conduction": 3.13}}, "G₀W₀ from HSE06, in the bulk crystal, on HSE06's scale, with no like correction to the defect's levels": {"known_error": "G₀W₀'s edges aren't shown to be better than the hybrids'.", "Si": {"valence": -0.55, "conduction": 0.86}}}, "lowest held charges as the Fermi level rises through the gap of Si": {"HSE06": ["+1", "−1"], "HISS": ["+1", "−1"], "TASK": ["+1", "−1"], "r²SCAN": ["+1", "−1"]}, "charge_transition_levels": [{"charges": "+1/−1", "eV": {"HSE06": 0.83, "HISS": 1.05, "TASK": 0.46, "r²SCAN": 0.49}, "against Si": {"in the gap": ["HSE06", "HISS", "TASK", "r²SCAN"]}, "in_HSE06": {"both_charges_can_be_the_lowest": true, "mass_weighted_distortion_angstrom_root_u": 7.5, "that without the shift of the whole Si against the rest": 6.7, "note": "The two charges differ in their bonds, so the distortion and any relaxation energy include that rebonding, which may have a barrier.", "from the edges of Si, eV": {"over_valence": 0.83, "under_conduction": 0.3}, "from the edges of amorphous HfO₂, eV": {"over_valence": 4.05, "under_conduction": 1.51}, "from the edges of amorphous SiO₂, eV": {"over_valence": 4.65, "under_conduction": 2.83}, "eV in a cell of twice the area": 0.77}}], "charges_tried_and_not_held": {"r²SCAN": {"0": "a hole lay in the stack's own filled states, wholly or in part"}}, "agreement_of_the_functionals": {"formation_energies_of_one_sign": "1 of 2"}, "run_times": ["r²SCAN relaxation in our DFT code, 17 runs (289 to 290 atoms): 156 to 923 s each on 16 vCPUs (AMD EPYC, Intel Xeon, Intel Xeon 6975P-C).", "search of the defect's forms with the learned potential PET-MAD, 2 runs (290 atoms): 645 to 882 s each on 16 vCPUs (AMD EPYC).", "r²SCAN single point with a search for lower states in our DFT code, 3 runs (289 to 290 atoms): 184 to 414 s each on 32 vCPUs (AMD EPYC, Intel Xeon).", "r²SCAN rough single points on the proposed forms in our DFT code, 3 runs (290 atoms): 232 to 305 s each on 16 vCPUs (AMD EPYC, Intel Xeon 6975P-C).", "relaxations with a learned potential, and not DFT, 4 runs (290 atoms): 7 to 17 s each on one shared H100.", "HSE06 relaxation in our DFT code, 4 runs (289 to 290 atoms): 481 to 1,454 s each on 32 vCPUs (AMD EPYC, Intel Xeon).", "HSE06 single point with a search for lower states in our DFT code, 3 runs (289 to 290 atoms): 72 to 74 s each on one H100.", "HISS single point with a search for lower states in our DFT code, 2 runs (290 atoms): 94 to 96 s each on one H100.", "HISS single point with a search for lower states in our DFT code (289 atoms): 100 s on one H200.", "TASK single point with a search for lower states in our DFT code, 3 runs (289 to 290 atoms): 215 to 466 s each on 32 vCPUs (AMD EPYC, Intel Xeon).", "HSE06 relaxation in our DFT code (578 atoms): 81 s on one H200.", "HSE06 relaxation in our DFT code, 2 runs (579 atoms): 65 to 77 s each on one H100."]}